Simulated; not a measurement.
{"material": "amorphous Si₃₇S₆₃", "family": "selector and phase-change alloys", "design": {"base": "S", "second": "Si", "second_percent": 37, "third": null, "third_percent": 0, "fourth": null, "fourth_percent": 0}, "nominal_atomic_percent": {"S": 63.0, "Si": 37.0}, "method": "A learned potential (a NEP) cooled 6 melts of about 100 atoms (starting temperature 1200 K) at 0.7 K/ps, under 0.3 GPa, and another, PET-MAD, annealed them. r²SCAN+rVV10 then relaxed each glass's atoms and volume at 0 K. The melts were cooled under a load, which was chosen to bring six trial glasses near their measured densities. So fast a quench leaves more disorder than a real glass has, and the composition may really crystallise or unmix. VASP then calculated the cells in r²SCAN+rVV10 at one k-point, without spin. A cell counts as relaxed if no force is over 0.15 eV/Å. A learned potential proposes how the ions follow a strain or a field, and directions in which it slides are pinned. That can leave one cell's modulus a fifth too high. The moduli are Voigt's averages, an upper bound. Neighbours are counted within 0.4 Å of the sum of their covalent radii but not across four-membered rings, and their means are over the atoms. The mean bond length averages each kind of bond's median. The formation energy is from the elements' crystals and molecules, whose runs had their own cutoff and k-meshes, with no correction. The electrons' responses are plain r²SCAN's. The spectrum is of independent electrons on a finer mesh, with the empty bands raised by HSE06's shift. Tauc's line is fitted where α is 100,000 to 400,000 per cm. The index is at 1550 nm, from that spectrum alone. The index leaves out the defects' absorption, below the Tauc gap or under 0.25 eV in r²SCAN. A nearly gapless cell's index can be a fifth from the others'.", "check_against_measurements": {"summary": "Against measurements on chalcogenide films and glasses, this method's mean error, and its root-mean-square error in a change, were: density 3% low and 4% (32 cases, and 1 with no value); Young's modulus 14% low and 20% (32 cases); index 7% high and 11% (18 cases); dielectric constant κ 4% high and 24% (8 cases, and 2 with no value); Tauc gap 22% low and 29% (27 cases). Over amorphous materials of all sorts, they were 1% high and 2% for 50 bond lengths, and 1% high and 13% for 53 coordination numbers. Between like materials the Tauc gap did no better than predicting no change. There were too few cases to judge dielectric constant κ. No formation energy or thermal conductivity was compared.", "properties": {"density": {"bar": "met", "least_change_taken_as_resolved": "10%"}, "Young's modulus": {"bar": "missed, with an error in a change of 20%, against a bar of 13% and 44% for predicting no change", "least_change_taken_as_resolved": "22%"}, "refractive index": {"bar": "missed, with an error in a change of 11%, against a bar of 3.5% and 22% for predicting no change", "least_change_taken_as_resolved": "13%"}, "mean bond length": {"bar": "missed, with an error in a change of 2.7% among films, against a bar of 2% and 22% for predicting no change", "least_change_taken_as_resolved": "4%"}, "mean coordination number": {"bar": "missed, with an error in a change of 13% (15% among films), against a bar of 10% and 69% for predicting no change", "least_change_taken_as_resolved": "17%"}}, "failed": {"Tauc gap, between like materials": "an error in a change of 29%, against a bar of 9% and 24% for predicting no change"}}, "remarks": ["Tauc's line is fitted to the cells' mean r²SCAN spectrum of independent electrons, raised by that much, where α is 100,000 to 400,000 cm⁻¹."], "density_g_per_cm3": {"mean": 1.686, "standard_error": 0.021, "cells": 6}, "youngs_modulus_gpa": {"mean": 13.376, "standard_error": 1.192, "cells": 5}, "refractive_index": {"mean": 1.877, "standard_error": 0.018, "cells": 4}, "static_dielectric_constant": {"mean": 4.895, "standard_error": 0.158, "cells": 4}, "tauc_gap_ev": {"mean": 3.178, "standard_error": 0.087, "cells": 4}, "mean_coordination": {"mean": 2.75, "standard_error": 0.004, "cells": 6}, "mean_bond_length_angstrom": {"mean": 2.157, "standard_error": 0.001, "cells": 6}, "formation_energy_ev_per_atom": {"mean": -0.572, "standard_error": 0.009, "cells": 6}, "reuss_lower_bound_on_youngs_modulus_gpa": 8.852, "neighbours": {"S": {"S": {"number": 0.021, "median_distance_angstrom": 2.068}, "Si": {"number": 1.995, "median_distance_angstrom": 2.139}}, "Si": {"S": {"number": 3.396, "median_distance_angstrom": 2.139}, "Si": {"number": 0.604, "median_distance_angstrom": 2.369}}}, "spectrum": {"note": "Near and below the gap it includes the defect states that so fast a quench leaves.", "photon_energy_ev": [2.2, 2.7, 3.2, 3.7, 4.2, 4.7, 5.2, 5.7, 6.2], "epsilon_2": [0.136, 0.112, 0.17, 0.548, 1.02, 1.8, 2.615, 3.384, 4.132]}, "notes_on_the_results": {"remarks": ["Cell 3 gave no elastic constants. They came out unstable, which this method's noise can cause.", "HSE06's highest filled and lowest empty levels at Γ, which may be a defect's, lie 3.05, 1.67, 3.28, 1.45 eV apart in the cells. It puts the six levels on each side of the gap 0.64 eV further apart, on average, than r²SCAN does.", "The cells' own indices are 1.884, 1.901, 1.822, 1.898, and those cells' mean density is 1.702 g/cm³."]}, "run_times": ["melt and quench on a learned NEP in LAMMPS, and an anneal on PET-MAD-S 1.6, 6 runs (100 atoms): 982 to 1,131 s each on 4 vCPUs (AMD EPYC).", "r²SCAN+rVV10 relaxation in VASP, 6 runs (100 atoms): 854 to 3,377 s each on 16 vCPUs (AMD EPYC, Intel Xeon).", "r²SCAN response to a field in VASP, 4 runs (100 atoms): 1,122 to 2,277 s each on 16 vCPUs (AMD EPYC, Intel Xeon).", "r²SCAN+rVV10 force constants in VASP, 4 runs (100 atoms): 846 to 1,469 s each on 16 vCPUs (AMD EPYC, Intel Xeon).", "r²SCAN+rVV10 elastic constants in VASP, 5 runs (100 atoms): 1,137 to 2,058 s each on 16 vCPUs (AMD EPYC, Intel Xeon).", "HSE06 levels in VASP, 4 runs (100 atoms): 132 to 207 s each on 16 vCPUs (AMD EPYC, Intel Xeon).", "r²SCAN optical spectrum in VASP, 4 runs (100 atoms): 349 to 702 s each on 16 vCPUs (AMD EPYC, Intel Xeon).", "r²SCAN+rVV10 elastic constants in VASP, with no result: 1,748 s on 16 vCPUs (AMD EPYC)."]}